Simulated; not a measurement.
{"material": "an amorphous solid of 3.9% Ag, 33.6% Sb, 62.5% Te by atoms", "nominal_atomic_percent": {"Ag": 3.9, "Sb": 33.6, "Te": 62.5}, "how_its_cells_were_made": "The learned potential PET-MAD-S 1.6 cooled 6 melts of about 101 atoms (starting temperature 900 to 1100 K) at 7.4 to 8.5 K/ps, under 1 GPa and with its pressure corrected to DFT's, to 45% of their starting temperature, and then to 300 K in a few ps. VASP, in r²SCAN+rVV10 without spin, then relaxed each glass's atoms and volume at 0 K. The melts were cooled under a load, which was chosen to bring six trial glasses near their measured densities. So fast a quench leaves more disorder than a real glass has, and the composition may really crystallise or unmix.", "cell": "Number 5 of 6. One cell's values scatter about the glass's.", "atoms_in_the_cell": {"Ag": 4, "Sb": 34, "Te": 63}, "structure": {"method": "A learned potential's quench, last relaxed in r²SCAN+rVV10 by our DFT code.", "cubic_cell_side_angstrom": 15.303, "positions_angstrom": {"Ag": [[8.75, 9.99, 0.43], [3.42, 13.42, 9.79], [3.7, 12.48, 12.55], [7.47, 3.67, 15.2]], "Sb": [[6.9, 12.05, 11.42], [6.18, 12.73, 0.5], [0.37, 8.19, 9.52], [2.19, 14.07, 3.68], [10.23, 11.55, 8.17], [1.91, 5.51, 12.35], [6.86, 2.79, 11.87], [10.78, 6.17, 0.93], [8.28, 13.48, 3.84], [3.48, 1.57, 1.15], [8.71, 14.29, 11.11], [12.51, 14.79, 12.4], [4.66, 9.79, 9.13], [12.03, 13.56, 6.5], [11.03, 0.87, 7.5], [12.47, 2.45, 15.13], [13.35, 7.06, 12.55], [7.59, 3.45, 5.91], [15.13, 5.05, 3.12], [11.92, 1.09, 3.57], [3.78, 3.88, 4.87], [11.66, 4.23, 5.17], [2.58, 7.54, 6.19], [8.99, 7.39, 12.66], [1.35, 11.07, 0.76], [2.56, 1.32, 12.08], [0.31, 15.23, 8.7], [5.71, 1.11, 2.96], [14.66, 8.99, 1.23], [9.69, 9.09, 5.07], [5.7, 4.83, 8.97], [11.75, 4.42, 9.77], [1.13, 3.94, 14.72], [1.11, 11.48, 7.11]], "Te": [[7.65, 15.06, 1.41], [3.91, 10.3, 6.47], [8.18, 3.36, 8.69], [13.04, 5.23, 7.43], [8.18, 6.93, 2.23], [5.71, 6.19, 6.51], [11.03, 10.16, 2.76], [12.88, 1.34, 9.73], [12.83, 6.5, 3.93], [1.32, 4.79, 5.9], [10.68, 7.06, 10.29], [10.82, 1.65, 11.77], [13.92, 13.77, 0.52], [3.88, 9.85, 0.48], [8.25, 11.3, 6.15], [6.88, 7.9, 0.05], [4.51, 6.36, 13.15], [14.56, 1.48, 6.38], [10.43, 2.87, 1.79], [12.99, 11.24, 14.8], [1.42, 7.28, 2.61], [2.44, 14.18, 7.17], [11.04, 13.58, 3.13], [4.19, 9.8, 13.04], [10.93, 12.63, 11.47], [14.36, 5.19, 10.65], [4.97, 14.75, 13.59], [2.02, 2.04, 3.54], [14.0, 5.17, 0.14], [14.47, 11.28, 12.39], [13.91, 12.81, 8.51], [1.45, 14.09, 11.56], [1.52, 10.85, 9.86], [5.46, 0.46, 10.97], [7.31, 11.06, 2.67], [4.97, 14.13, 4.4], [8.75, 14.49, 8.26], [8.45, 12.29, 14.23], [15.24, 2.03, 13.06], [4.3, 5.35, 2.41], [9.27, 5.66, 5.45], [13.75, 10.48, 3.47], [4.35, 2.37, 8.19], [1.93, 11.17, 3.51], [9.11, 1.25, 4.97], [8.37, 1.37, 13.76], [5.75, 12.49, 8.8], [0.76, 8.01, 12.95], [7.1, 8.28, 8.6], [1.94, 2.64, 9.5], [6.9, 4.24, 2.52], [11.44, 14.79, 15.06], [10.84, 8.51, 14.52], [14.19, 14.52, 4.89], [9.64, 4.91, 13.93], [14.22, 1.39, 1.76], [2.98, 6.99, 8.97], [4.96, 3.65, 13.83], [12.85, 9.42, 10.96], [11.62, 9.26, 7.03], [15.23, 8.55, 6.69], [8.63, 10.02, 10.34], [2.42, 14.3, 0.84]]}}, "density": {"method": "The volume that VASP's r²SCAN+rVV10 gave after the learned potential's quench.", "known_error": "It was about 4% under the measured density in 32 chalcogenide glasses and films.", "g_per_cm3": 5.84}, "thermal_conductivity": {"method": "Calculated by the harmonic theory of Allen and Feldman, in r²SCAN+rVV10 without spin, by our plane-wave PAW DFT code. That relaxed the cell's atoms again at its volume, to 0.003 eV/Å, and found its force constants by perturbation theory, at 420 eV and Γ. They were interpolated to 4×4×4 wavevectors, with the long-ranged forces of the Born charges. A mode's diffusivity sums its couplings to the others by the heat flux, and we gave that sum's delta function a Gaussian's standard deviation of 0.26 meV, which is four spacings of the lower half of the modes. The modes have Bose–Einstein statistics, and the structure is frozen at every temperature. Anharmonicity, the long free paths of sound waves, any electrons' heat and a film's interfaces are left out.", "known_error": "It usually reads low, and it failed its check on changes. For about 35 chalcogenide glasses and films at room temperature, it gave a median of about 0.75 of the measured value, and 0.6 to 1.15 for eight in ten. Most bulk selenides read about 0.7, as did Ge₂Sb₂Te₅, the best-measured film, while one laboratory's films and two Te-rich glasses mostly read high. It followed the changes among bulk Ge–Ga–Se glasses, but among like tellurides it did worse than assuming none. Other temperatures are unchecked, and many such glasses soften or crystallise below 600 K.", "cautions": ["Some of these results are doubtful; see the notes after them."], "at_300_k_w_per_m_k": 0.154, "along_x_y_and_z_at_300_k_w_per_m_k": [0.148, 0.164, 0.15], "by_temperature_w_per_m_k": {"100 K": 0.145, "150 K": 0.15, "200 K": 0.152, "250 K": 0.153, "300 K": 0.154, "400 K": 0.154, "500 K": 0.155, "600 K": 0.155}, "notes_on_the_results": {"cautions": ["In this cell, some interpolated modes away from Γ are imaginary, and are left out."]}}, "dielectric_response": {"method": "Perturbation theory in r²SCAN+rVV10 by our DFT code, on one shifted k-point, with the ions' part from the harmonic modes at Γ. One soft mode can dominate that part in a cell.", "known_error": "These weren't checked against measurements, and defect levels in a quenched cell's gap can inflate them. In 99 chalcogenide cells the electronic constant was a median 6% above that of a method in VASP, and the static one 9%. In this cell, the program warned that the k-points may be too few for this response.", "electronic_dielectric_constant": 20.1, "static_dielectric_constant": 57.4, "mean_born_charges_e": {"Ag": 1.09, "Sb": 2.97, "Te": -1.67}}, "run_times": ["r²SCAN+rVV10 relaxation, perturbation theory with a field and Allen–Feldman sums in our DFT code (101 atoms): 4,909 s on 16 vCPUs (AMD EPYC)."]}